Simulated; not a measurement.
{"material": "bilayer CdCl₂", "family": "bilayers of layered halides, oxides and other crystals", "design": {"layer": "CdCl2"}, "joint": "bilayer CdCl₂", "method": "Two layers in vacuum, at 0 K, with their atoms and lattice relaxed in r²SCAN+rVV10 (PAW, 500 eV, and 700 eV for the lattice). They are also pressed up to 1.2 Å closer and relaxed again, and the lower minimum is kept. Stiffnesses are those between the layers' centres of mass, with each plane of atoms free to move as a whole, and that for shear is the mean of two directions. The parted layers keep the joint's lattice. Where a crystal has two unlike gaps that alternate, only one is calculated. Band gaps are found on a k-mesh, where any spin–orbit shift is r²SCAN's, and any shift to HSE06 is interpolated from a mesh that may be coarser. Energies and forces have no spin–orbit coupling or dipole correction. No other stacking, magnetic order or charge-density wave is sought.", "check_against_measurements": {"summary": "The gap was compared with those of 43 bulk crystals (Crystallography Open Database), 36 of them with halogens outermost. On the 40 that gave a value it was 0.02 Å too wide on average, and 0.11 Å off in a change between two of them, against 1.0 Å for predicting none. Only three had gaps under 2 Å, which came out about 0.16 Å too narrow, and without them the error is 0.09 Å against 0.46. All but one had at most 8 atoms in a layer's cell, as only half of the list does. The comparison leaves out hydroxides, which are unchecked, and five layers with pnictogens outermost that had been compared earlier, one of which was 1.1 Å wider than its bulk crystal. The stiffnesses were compared with 13 crystals' each, nearly all from a bulk crystal's elastic constants or vibrations, which needn't be a bilayer's. A change in the shear stiffness was off by a factor of 2.3, against 2.7 for predicting none, and one in the normal stiffness by a factor of 2.6, which is no better than predicting none. Without that same pnictogen the factors are 1.5 and 1.9. The work of separation is unchecked.", "properties": {"gap between the layers": {"bar": "met", "least_change_taken_as_resolved": "0.35 Å"}}, "failed": {"normal stiffness": "an error in a change of 0.96 in the logarithm, against a bar of 0.25 and 0.88 for predicting no change"}}, "start": "The layers began as they lie in a measured crystal, of space group 166 (the Crystallography Open Database's entry 1011332; Zeitschrift für Kristallographie 74, 546, 1930). Their gap began at 2.91 Å. Once relaxed, they were pressed 1.2 Å closer and relaxed again, which led to the same energy, within 0.002 J/m².", "spins": "The calculation has no spin polarisation.", "k_mesh": [16, 16], "values": {"normal_stiffness_GPa_per_nm": 40.8, "breathing_mode_per_cm": 30.9, "breathing_mode_share_of_rigid_motion": 1.0, "shear_stiffness_GPa_per_nm": 11.9, "shear_modes_per_cm": [16.7, 16.7], "gap_between_outermost_nuclei_angstrom": 2.97, "nearest_atoms": "Cl–Cl", "nearest_distance_angstrom": 3.7, "work_of_separation_J_per_m2": 0.184, "rigid_pull_angstrom_and_J_per_m2": [[-0.3695, 0.0459], [-0.1895, 0.0098], [-0.0095, 0.0], [0.1705, 0.0053], [0.3505, 0.0184], [0.5305, 0.035], [0.7105, 0.0521], [0.8905, 0.0685], [1.0705, 0.0833]], "one_layer_as_it_lies_in_the_joint": {"method": "HSE06 plus r²SCAN's spin–orbit shift", "band_gap_eV": 5.46}, "bilayer": {"method": "HSE06 plus r²SCAN's spin–orbit shift", "band_gap_eV": 5.25}}, "structure_before_relaxing": {"lattice_angstrom": [[3.853, 0.0, 0.0], [-1.9265, 3.3368, 0.0], [0.0, 0.0, 25.92]], "symbols": ["Cd", "Cl", "Cl", "Cd", "Cl", "Cl"], "positions_angstrom": [[0.0, 0.0, 10.05], [1.926, 1.112, 11.505], [0.0, 2.225, 8.596], [1.926, 1.112, 15.87], [0.0, 2.225, 17.324], [0.0, 0.0, 14.415]], "layer": [0, 0, 0, 1, 1, 1]}, "structure": {"lattice_angstrom": [[3.8254, 0.0, 0.0], [-1.9127, 3.3129, 0.0], [0.0, 0.0, 25.92]], "symbols": ["Cd", "Cl", "Cl", "Cd", "Cl", "Cl"], "positions_angstrom": [[0.0, 0.0, 10.04], [1.913, 1.104, 11.48], [0.0, 2.209, 8.596], [1.913, 1.104, 15.889], [0.0, 2.209, 17.334], [0.0, 0.0, 14.45]], "layer": [0, 0, 0, 1, 1, 1]}, "run_times": ["r²SCAN+rVV10 relaxation of the lattice in the DFT code, 2 runs (6 atoms): 45 to 133 s each on 4 vCPUs (AMD EPYC).", "r²SCAN+rVV10 relaxation, 3 runs (3 to 6 atoms): 10 to 19 s each on 4 vCPUs (AMD EPYC).", "r²SCAN+rVV10 single points, 6 runs (6 atoms): 51 to 472 s each on 4 vCPUs (AMD EPYC).", "r²SCAN+rVV10 band edges, 4 runs (3 to 6 atoms): 4 to 7 s each on 16 vCPUs (AMD EPYC, Intel Xeon).", "r²SCAN spin–orbit band edges, 2 runs (3 to 6 atoms): 8 to 16 s each on 16 vCPUs (AMD EPYC).", "HSE06 band edges, 2 runs (3 to 6 atoms): 8 to 17 s each on 16 vCPUs (AMD EPYC)."]}